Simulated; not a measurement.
{"film": "Mo", "face": "Mo(111)", "precursor": "Mo((CH3)3CN)2(N(CH3)2)2", "co_reactants": ["NH3"], "abbreviations": {"tmm": "trimethylenemethane, C4H6"}, "about": "A calculated cycle of thermal atomic layer deposition (ALD), in growth on one face of the film itself, so it says nothing of nucleation on another material. Its values are calculated, and use a measurement only where they say so. The precursor and the process may never have been tried, and volatility wasn't calculated. * marks an adsorbed species, (g) a gas and (s) a solid. Formulas show which atoms are joined, and no multiple bonds.", "caveat": "In rev-vdW-DF2's tests of this slab with Cl, CO and an adatom, a finer k-mesh than the energies' moved an energy of adsorption by up to 0.03 eV (1.5%), a wider cell (where the site was the same) by 0.010 eV (0.6%), and more held layers by 0.06 eV (3.7%), where the percentages are of those energies' mean size.", "series": ["Thermal ALD on Mo(111) with NH3, in which the metal's precursor changes", "Thermal ALD on Mo(111) from Mo((CH3)3CN)2(N(CH3)2)2, in which the co-reactant changes", "Thermal ALD from Mo((CH3)3CN)2(N(CH3)2)2 and NH3, in which the film or its face changes"], "conditions": "Mo((CH3)3CN)2(N(CH3)2)2 at 10 Pa for 2 s, then NH3 at 100 Pa for 10 s, each followed by 5 s in vacuum.", "method": {"slab": "The slab was cut from the crystal at rev-vdW-DF2's lattice (a = 3.149 Å), and is 9.7 Å thick, with its lowest 50% of atoms held. In rev-vdW-DF2 its surface energy is 8% above that of the lowest face that was tried, (110).", "dft": "Plane-wave PAW DFT in our DFT code. Each adsorbed fragment and each step was calculated alone on a slab about 11 to 14 Å wide. Learned potentials proposed poses and paths, and rev-vdW-DF2 gave the structures and the adsorbates' harmonic vibrations. r²SCAN+rVV10, optB88-vdW and RPBE are single points on those. optB88-vdW is close kin to rev-vdW-DF2, so their agreement shows little. RPBE has no dispersion, and can leave a molecule unbound on those structures, which acts as a false barrier to its landing, so its kinetics means little for bulky precursors.", "network": "The steps were listed by rule: the loss of each ligand, the scissions of small fragments, chosen transfers of H and of ligands, and the ways to volatile products. A step outside that list may be faster. A metal complex or silane that any of our cycles doses is taken only in the pose in which it lands, even where a step makes it on the face. Some have a form that is lower by 0.2 to about 2 eV, so such a step can be far too slow. A larger ligand breaks down only by the one or two routes that a rough search with the learned potential PET-MAD found easiest, and takes H in one order. That choice matters: for one Ru precursor, adding other cycles' carbon fragments cut the growth 7 to 600 times, and the precursor's own deposition thousands of times.", "rates": "Harmonic transition-state theory, on the adsorbates' own modes less a saddle's lowest, with those under 50 cm⁻¹ raised to that, and ideal gases with their full entropy. There's no tunnelling, and equivalent paths count once. Diffusion and a molecule's landing in its adsorbed state are assumed to have no barrier. An atom joins or leaves a solid, with no barrier, as a bare adatom. On a flat face a lone one usually lies well above the solid, so the last ligand may leave more easily at a real step or island. A metal atom can also do so with one of the face's O, as at a kink, and in a further run with one halogen. Either can give etching, which may or may not be real. Where DFT's layers of a compound film's own elements, or of Al or Zn, gather into islands, atoms also pass straight between those and the solids, which can speed etching as well as growth, though a step's values are a lone adatom's. Other atoms first have to leave theirs.", "simulation": "Our own mean-field rate equations, with 15 sites a nm² and nothing fitted to measurements, ran from the clean face for up to 100 cycles. Residues can go on building up for thousands, so even a growth that isn't marked as still changing may later fall, or stop. By-products never return, one with a metal, Si or B but no C or H leaves no faster than its vapour pressure in that functional allows (where it isn't also a reactant, and the calculated solids and 100 Pa of O2 can make it up; RPBE's is often many powers of ten above the others', and can give false etching), and the face keeps its structure. In a cycle, residues stay on top and block the face, and a solid that their chemical potentials favour is only noted. The precursor was also run by itself, on the steps that all its cycles on this face share, and once more with its metal's carbides, nitrides, oxides and phosphides free to grow and one atomic layer of the film within reach. Any carbon of its own can also become graphite, with no barrier, in a third such run, and in no other. In those three its own O, and its N except on a nitride, are crowded as its other fragments are. No other solid has a surface of its own, so the model can miss the growth of an oxide that ends a real window. The cycles ended sooner only where they repeated exactly, or were very slow to integrate. Any others are marked as still changing if their deposit varied by over 5% plus 0.005 atoms a nm² in the last 30, unless they swing. A swing's mean can depend on the time steps. Bare foreign adatoms that are under 1e-20 a site name no solid, unless the face also holds islands of them, or bare carbon chains.", "crowding": "A fragment's binding weakens as in DFT's layers of it, or of one with the same two or more atoms other than H, and steeply beyond the densest, which a small cell can make too sharp for a large ligand. Any other, and NH3, is raised by the layer's spreading pressure times its van der Waals footprint, and if it's volatile by at most its binding. Any attraction in DFT's layers is left out, unless single atoms gather into islands. A gas with a calculated vapour pressure counts as volatile above 1e-4 Pa, a sharp switch that can itself start or stop the growth. Only this cycle's own layers lend their curves, so another cycle on this face may crowd the same fragment differently. A molecule that may lie on top of the layer takes almost no room, so one that evaporates slowly can pile up past a layer. A metal complex's saddle is raised as its reactants are, and any other by the mean of its two sides. There are no hydrogen bonds between unlike species, so NH3 and H2O are hindered too much. In 5678 of our rev-vdW-DF2 calculations of a fragment or a saddle in a layer of another, made after this rule was chosen, the mean rise was 0.52 eV, and 0.80 eV by this rule, whose mean error was 0.50 eV (77% of the rises' mean size). 40% of those layers were of O, CO, Cl or F, and 75% on pure metals. A full layer can jam, since a step's products need their whole size in it, which can give a false lack of growth. Growth can be very sensitive to those sizes: making one residue 7% smaller cut one cycle's a hundredfold, and giving fragments that differ only in H their own sizes, in place of one, moved some onsets by over 200 K, in several functionals alike. The model also assumes that H crowds only H, that bare metal atoms crowd only each other, that a co-reactant's own O, N, halogen, Si, B, Al or Zn species crowd only each other (but for O beside a halide or oxide precursor), and that all the rest crowd each other. In DFT's layers those groups do crowd each other. The assumption stands in for a real layer's defects and for reactions on top of it, so the groups' amounts can add up to more than a real face holds. One further run has a single group. Where a layer was calculated in two cells, and its lone fragment binds more strongly in the wider one than in the narrower, that gain is left out, as is any smaller repulsion."}, "checks_against_measurements": ["This model missed our pass mark against published processes (70% of each outcome right, and temperatures within 50 K, better than guessing their median and 75% in order). So did an earlier version, whose cases guided its changes. It ran at its own doses, on flat faces, and is fitted to no case, but wasn't built blind to any. Growth counted, self-limited or not, at any temperature that the paper tried, unless one foreign solid stayed favoured. The figures are rev-vdW-DF2's. Its new cases are too few for a pass. Of 6 processes that grew the metal, it grew it in 3, but all of those are just old cases with one more dose. In 6 that grew an oxide or a nitride, it grew no metal, but nothing else either. For 7 precursors, its temperatures of decomposition were a mean 219 K from the published ones (42% of the absolute temperature; +162 K with its sign), or 120 K (23%; +40 K) if their carbon can become graphite, against 85 K for guessing their median. Many of the published ones are only upper bounds, and one is disputed. On the old cases, which are no test of the changes, it grew the metal in 19 of the 24 that did (RPBE in 4, and rev-vdW-DF2 in 2 if every adsorbate crowds every other), and wrongly in 3 of the 11 that didn't. It was off by 78 K (16%; +58 K) in 18 lowest reported temperatures of growth, against 47 K for guessing, and by 267 K (50%; +255 K) in 8 of decomposition, or 126 K (24%; +37 K) with graphite, against 86 K. Temperatures outside 50 to 650 °C count as those ends, and without graphite 9 of the 15 precursors didn't decompose below 650 °C. Most of the processes that grew the metal burn the ligands of Ru, Rh or Ir, and none confirms the model's growth from a chloride, or of a silicide or an aluminide.", "The model also missed our pass mark on published processes for Co, Cu, Ni, Pt, W and four nitrides, with no silicide or aluminide among them. They were listed beforehand, but the model was then changed after runs on closely related cycles, and a few weren't calculated. In rev-vdW-DF2 it grew the metal in 13 of 15 that did (7 if every adsorbate crowds every other, and 4 in RPBE), though two of those were only a Cu precursor's own decomposition. The count stayed at 13 until more of nitrogen's steps were added, which made it 14, but that came after these results had been seen, so the gain is no test. It grew the metal in just 2 of 12 more that had been set aside as poorer tests. It grew a conducting nitride in 2 of 10 that did, and only from 450 °C. Of 28 that gave an oxide, another nitride or nothing, it wrongly grew the conductor in 11 (4 with that crowding), and nothing in 14. With O₂ or O₃ as the only co-reactant, all 12 processes of Co, Cu, Ni and W really gave oxides, but it gave the metal in 7. It was off by a mean 122 K (23% of the absolute temperature; +89 K with its sign) in 11 lowest reported temperatures of growth, most of all on the nitrides, against 79 K for guessing their median. In 11 temperatures of decomposition, many only bounds and none on Cu or Ni, it was off by 264 K (51%; +264 K), or 135 K (26%; +84 K) with graphite, against 66 K. Those figures count as 650 °C the 2 that didn't grow below that, and the 7 that didn't decompose (1 with graphite).", "Against the tabulated enthalpies of 26 whole reactions of 12 precursors (halides, carbonyls and RuO₄), for each molecule of precursor, the mean absolute error was 1.57 eV (47% of the mean size) in rev-vdW-DF2, 1.59 (47%) in r²SCAN+rVV10, 1.94 (57%) in optB88-vdW and 1.76 (52%) in RPBE. Every one was too far uphill in every method, so the methods' spread doesn't show this error. VASP repeated three of them in all but RPBE, and was a further 0.05 to 0.36 eV uphill (2% to 13% of the error). In rev-vdW-DF2, 93 differences between them of over 0.3 eV (5.1 on average) were 15% off, and 95% had the right sign. So rev-vdW-DF2 missed our pass mark (0.5 eV and 15%). For 3 that burn two precursors' ligands, the mean absolute error was 5.53 eV (8.9% of the mean size) in rev-vdW-DF2, 4.46 (7.1%) in r²SCAN+rVV10, 5.67 (9.1%) in optB88-vdW and 4.88 (7.8%) in RPBE. So rev-vdW-DF2 missed our pass mark (the same).", "Against 15 barriers of small molecules on Ru, Rh, Ir and NiAl, derived from measurements (three are those of functionals that match molecular beams, one of them RPBE), the mean absolute error was 0.41 eV (46% of the mean size) in rev-vdW-DF2, 0.50 (55%) in r²SCAN+rVV10, 0.35 (39%) in optB88-vdW and 0.16 (18%) in RPBE. On average rev-vdW-DF2 put the 7 from the gas 0.56 eV (77%) too low, the 5 splittings on the surface 0.29 eV (31%) too low and the 3 recombinations 0.28 eV (22%) too high. In rev-vdW-DF2, 29 differences between them of over 0.2 eV (0.87 on average) were 58% off, and 86% had the right sign. So rev-vdW-DF2 missed our pass mark (0.2 eV and 25%, with differences under 50% off and 85% right in sign). RPBE met it. Trends between faces are barely tested. No measured case had a halogen, a precursor or a large ligand, or was on Mo or a silicide.", "Against 9 binding energies of H, O and small molecules on Ru, Rh and Ir, derived from measurements, the mean absolute error was 0.33 eV (29% of the mean size) in rev-vdW-DF2, 0.49 (43%) in r²SCAN+rVV10, 0.33 (29%) in optB88-vdW and 0.29 (25%) in RPBE. In rev-vdW-DF2, all of them were too strong. RPBE's error is mostly that of NH₃ and two alkanes, which it binds too weakly or not at all. In rev-vdW-DF2, 7 differences between them of over 0.2 eV (0.61 on average) were 25% off, and 100% had the right sign. So rev-vdW-DF2 missed our pass mark (0.2 eV and 25%, with differences under 50% off and 85% right in sign). Trends between faces are barely tested. No measured case had a halogen, a precursor or a large ligand, or was on Mo or a compound."], "this_network": {"fragments": 89, "steps": {"with a saddle": 139, "with an estimated top": 1}, "layers": 13}, "how_steps_are_given": "Each functional's list is the reaction energy and the barrier (electronic, in eV), and log10 of the rate constant per second at 200, 300 and 400 °C. All are for the bare face, and count from reactants that lie apart, so crowding changes them. A rate is the constant times each reactant's coverage, and a landing's is for one site at its dose's pressure. The bonds and the prefactor are rev-vdW-DF2's, and the prefactor goes with the electronic barrier at 300 °C. The lists of fastest steps rank only scissions, chosen transfers and desorption, and not additions or most other reverse steps, which may be faster.", "cycle": {"simulation": "rev-vdW-DF2's at 400 °C", "outcome": "no growth of Mo, with solid MoC favoured", "route": "A closed route for one unit of film, which doesn't run at any useful rate. It's pieced together from the commonest steps in any of that simulation's cycles, with a preference for taking up a co-reactant and for ordinary by-products.", "net": {"reaction": "Mo((CH3)3CN)2(N(CH3)2)2(g) + 2 NH3(g) → Mo(s) + 3 HN(CH3)2(g) + 3 CH3NCH2(g)", "electronic energy, and free energy at 200, 300 and 400 °C with each gas at 1 bar, in eV": {"rev-vdW-DF2": [4.48, 1.85, 1.35, 0.86], "r²SCAN+rVV10": [4.81, 2.18, 1.69, 1.2], "optB88-vdW": [4.66, 2.03, 1.53, 1.04], "RPBE": [3.55, 0.92, 0.42, -0.07]}, "agreement": "The functionals agree on the sign at 300 °C, where they differ by up to 1.27 eV, or 102% of its mean size.", "by_other_methods": {"about": "Enthalpy at 298 K, partly from measurement. The gases and the solid's free atoms are in each method, in Gaussians, with rev-vdW-DF2's vibrations. The atoms condense by their elements' measured enthalpies of sublimation (CRC Handbook, 2000), and a compound forms from its elements in rev-vdW-DF2. It has no spin–orbit coupling, whose lowering of a heavy atom would put deposition further downhill. No rate or simulation uses it. Against the tabulated enthalpies of 12 reductions of gaseous halides and oxides by H₂, the mean absolute error was 0.46 eV (20% of the mean size) in ωB97M-V, 0.55 (23%) in ωB97M(2) and 0.35 (15%) in CCSD(T). So ωB97M-V missed our pass mark (0.5 eV and 15%). On the 26 reactions by which the slabs' methods were checked, the mean absolute error was 0.72 eV (21% of the mean size) in ωB97M-V, 0.85 (25%) in ωB97M(2) and 0.32 (9.4%) in CCSD(T). On the 3 that burn ligands, the mean absolute error was 1.68 eV (2.7% of the mean size) in ωB97M-V, 1.68 (2.7%) in ωB97M(2) and 0.32 (2.1%) in CCSD(T) (on the 1 that gave a value). No scored case had Rh or Ir.", "enthalpy_at_25_°C_eV": {"ωB97M-V": 3.0, "ωB97M(2)": 4.07}}}, "doses": [{"dose": "Mo((CH3)3CN)2(N(CH3)2)2", "sum": "Mo((CH3)3CN)2(N(CH3)2)2(g) + 6 H* + 2 N* → Mo(s) + 3 HN(CH3)2(g) + 3 CH3NCH2(g)", "steps": [{"step": "Mo((CH3)3CN)2(N(CH3)2)2(g) → Mo((CH3)3CN)2(N(CH3)2)2*", "rev-vdW-DF2": [-4.77, 0.0, 3.7, 3.6, 3.6], "r²SCAN+rVV10": [-5.59, 0.0, 3.7, 3.6, 3.6], "optB88-vdW": [-4.68, 0.0, 3.7, 3.6, 3.6], "RPBE": [-0.34, 0.0, -3.6, -4.3, -4.7]}, {"step": "Mo((CH3)3CN)2(N(CH3)2)2* + H* → Mo((CH3)3CN)2(N(CH3)2)* + HN(CH3)2*", "note": "Its top isn't a converged saddle, but is held where a learned potential's was.", "rev-vdW-DF2": [-1.17, 0.0, 13.0, 13.1, 13.1], "r²SCAN+rVV10": [-1.02, 0.0, 13.0, 13.1, 13.1], "optB88-vdW": [-1.26, 0.08, 12.5, 12.6, 12.6], "RPBE": [-2.31, 0.0, 13.0, 13.1, 13.1], "log10_prefactor": 13.1}, {"step": "Mo((CH3)3CN)2(N(CH3)2)* → Mo((CH3)3CN)2* + N(CH3)2*", "rev-vdW-DF2": [-0.87, 0.11, 12.4, 12.6, 12.7], "r²SCAN+rVV10": [-1.09, 0.09, 12.6, 12.7, 12.8], "optB88-vdW": [-0.73, 0.13, 12.2, 12.4, 12.6], "RPBE": [-0.65, 0.05, 13.0, 13.1, 13.1], "bonds_at_the_saddle": "Mo–N 2.70 Å", "log10_prefactor": 13.5}, {"step": "Mo((CH3)3CN)2* → Mo(CH3C(CH2)(CH3)N)((CH3)3CN)* + H*", "rev-vdW-DF2": [-0.08, 0.75, 6.7, 7.8, 8.6], "r²SCAN+rVV10": [-0.1, 0.83, 5.9, 7.1, 8.0], "optB88-vdW": [-0.09, 0.82, 6.0, 7.2, 8.1], "RPBE": [-0.04, 0.85, 5.7, 7.0, 7.9], "bonds_at_the_saddle": "C–H 1.61 Å", "log10_prefactor": 14.4}, {"step": "Mo(CH3C(CH2)(CH3)N)((CH3)3CN)* → Mo((CH3)3CN)* + CH3C(CH2)(CH3)N*", "rev-vdW-DF2": [0.6, 1.22, 0.4, 2.6, 4.2], "r²SCAN+rVV10": [0.59, 1.28, -0.2, 2.1, 3.7], "optB88-vdW": [0.71, 1.26, 0.0, 2.3, 3.9], "RPBE": [0.78, 1.29, -0.3, 2.0, 3.6], "bonds_at_the_saddle": "Mo–N 3.15 Å", "log10_prefactor": 13.4}, {"step": "Mo((CH3)3CN)* → Mo(CH3C(CH2)(CH3)N)* + H*", "rev-vdW-DF2": [-0.09, 0.8, 5.7, 6.9, 7.8], "r²SCAN+rVV10": [-0.18, 0.87, 5.0, 6.3, 7.3], "optB88-vdW": [-0.02, 0.88, 4.9, 6.2, 7.2], "RPBE": [0.05, 0.91, 4.5, 6.0, 7.0], "bonds_at_the_saddle": "C–H 1.63 Å", "log10_prefactor": 14.0}, {"step": "Mo(CH3C(CH2)(CH3)N)* → Mo* + CH3C(CH2)(CH3)N*", "rev-vdW-DF2": [0.17, 0.8, 4.7, 6.2, 7.2], "r²SCAN+rVV10": [0.24, 0.92, 3.5, 5.2, 6.4], "optB88-vdW": [0.18, 0.75, 5.3, 6.7, 7.6], "RPBE": [0.41, 0.86, 4.2, 5.7, 6.8], "bonds_at_the_saddle": "Mo–N 2.99 Å", "log10_prefactor": 13.3}, {"step": "CH3C(CH2)(CH3)N* → CH3C(CH2)CH3* + N*", "times": "2", "rev-vdW-DF2": [-0.6, 0.42, 9.0, 9.8, 10.3], "r²SCAN+rVV10": [-0.61, 0.48, 8.4, 9.3, 9.9], "optB88-vdW": [-0.6, 0.4, 9.2, 10.0, 10.5], "RPBE": [-0.64, 0.36, 9.7, 10.4, 10.8], "bonds_at_the_saddle": "C–N 2.02 Å", "log10_prefactor": 13.5}, {"step": "CH3C(CH2)CH3* → CH3C(CH2)CH2* + H*", "times": "2", "rev-vdW-DF2": [-0.38, 0.21, 11.8, 12.0, 12.1], "r²SCAN+rVV10": [-0.46, 0.21, 11.7, 11.9, 12.1], "optB88-vdW": [-0.41, 0.24, 11.4, 11.7, 11.9], "RPBE": [-0.4, 0.21, 11.7, 11.9, 12.1], "bonds_at_the_saddle": "C–H 1.50 Å", "log10_prefactor": 13.8}, {"step": "CH3C(CH2)CH2* → tmm* + H*", "times": "2", "rev-vdW-DF2": [-0.43, 0.34, 10.1, 10.5, 10.8], "r²SCAN+rVV10": [-0.5, 0.36, 9.9, 10.4, 10.7], "optB88-vdW": [-0.43, 0.42, 9.3, 9.8, 10.2], "RPBE": [-0.39, 0.46, 8.9, 9.5, 10.0], "bonds_at_the_saddle": "C–H 1.51 Å", "log10_prefactor": 13.5}, {"step": "tmm* → CH2C(CH)CH2* + H*", "times": "2", "rev-vdW-DF2": [0.0, 0.87, 5.1, 6.4, 7.4], "r²SCAN+rVV10": [-0.05, 0.93, 4.4, 5.9, 7.0], "optB88-vdW": [0.08, 0.95, 4.1, 5.7, 6.8], "RPBE": [0.12, 1.02, 3.4, 5.1, 6.3], "bonds_at_the_saddle": "C–H 1.82 Å", "log10_prefactor": 14.1}, {"step": "CH2C(CH)CH2* → CH2C(C)CH2* + H*", "times": "2", "rev-vdW-DF2": [-0.5, 0.34, 10.8, 11.2, 11.4], "r²SCAN+rVV10": [-0.56, 0.32, 10.9, 11.3, 11.6], "optB88-vdW": [-0.43, 0.46, 9.4, 10.0, 10.5], "RPBE": [-0.4, 0.47, 9.4, 10.0, 10.5], "bonds_at_the_saddle": "C–H 1.35 Å", "log10_prefactor": 14.1}, {"step": "CH2C(C)CH2* → CH2C(C)CH* + H*", "times": "2", "rev-vdW-DF2": [-0.4, 0.49, 9.1, 9.8, 10.3], "r²SCAN+rVV10": [-0.52, 0.52, 8.7, 9.5, 10.1], "optB88-vdW": [-0.33, 0.54, 8.6, 9.4, 10.0], "RPBE": [-0.27, 0.53, 8.7, 9.5, 10.0], "bonds_at_the_saddle": "C–H 1.56 Å", "log10_prefactor": 14.1}, {"step": "CH2C(C)CH* → CHC(C)CH* + H*", "times": "2", "rev-vdW-DF2": [-0.18, 0.77, 6.0, 7.2, 8.0], "r²SCAN+rVV10": [-0.2, 0.83, 5.3, 6.6, 7.6], "optB88-vdW": [-0.12, 0.88, 4.8, 6.3, 7.2], "RPBE": [-0.14, 0.85, 5.2, 6.5, 7.5], "bonds_at_the_saddle": "C–H 1.57 Å", "log10_prefactor": 14.0}, {"step": "CHC(C)CH* → CHCC* + CH*", "times": "2", "rev-vdW-DF2": [-0.22, 0.77, 5.7, 7.1, 8.0], "r²SCAN+rVV10": [-0.29, 0.79, 5.5, 6.9, 7.9], "optB88-vdW": [-0.2, 0.79, 5.5, 6.9, 7.9], "RPBE": [-0.17, 0.78, 5.6, 7.0, 8.0], "bonds_at_the_saddle": "C–C 2.07 Å", "log10_prefactor": 13.8}, {"step": "CHCC* → CCC* + H*", "times": "2", "rev-vdW-DF2": [0.58, 1.24, 0.6, 2.7, 4.2], "r²SCAN+rVV10": [0.55, 1.25, 0.6, 2.7, 4.2], "optB88-vdW": [0.56, 1.3, -0.1, 2.2, 3.7], "RPBE": [0.61, 1.38, -0.8, 1.5, 3.2], "bonds_at_the_saddle": "C–H 1.56 Å", "log10_prefactor": 13.6}, {"step": "CCC* → C2* + C*", "times": "2", "rev-vdW-DF2": [-1.1, 0.71, 5.5, 6.8, 7.7], "r²SCAN+rVV10": [-1.14, 0.76, 5.0, 6.4, 7.4], "optB88-vdW": [-1.02, 0.68, 5.9, 7.1, 8.0], "RPBE": [-1.04, 0.64, 6.3, 7.4, 8.2], "bonds_at_the_saddle": "C–C 1.97 Å", "log10_prefactor": 13.1}, {"step": "C2* → 2 C*", "times": "2", "rev-vdW-DF2": [0.78, 2.05, -8.8, -5.0, -2.3], "r²SCAN+rVV10": [0.82, 2.1, -9.3, -5.4, -2.7], "optB88-vdW": [0.76, 1.94, -7.6, -4.0, -1.5], "RPBE": [0.76, 1.92, -7.4, -3.8, -1.3], "bonds_at_the_saddle": "C–C 3.21 Å", "log10_prefactor": 13.1}, {"step": "C* + H* → CH*", "times": "2", "rev-vdW-DF2": [-0.03, 0.75, 5.6, 7.0, 7.9], "r²SCAN+rVV10": [0.04, 0.82, 4.9, 6.4, 7.4], "optB88-vdW": [-0.02, 0.82, 4.9, 6.4, 7.4], "RPBE": [0.0, 0.77, 5.4, 6.8, 7.8], "bonds_at_the_saddle": "C–H 1.49 Å", "log10_prefactor": 13.6}, {"step": "C* + N* → CN*", "times": "4", "rev-vdW-DF2": [0.18, 0.96, 3.0, 4.8, 6.1], "r²SCAN+rVV10": [0.16, 1.02, 2.4, 4.3, 5.6], "optB88-vdW": [0.2, 0.99, 2.7, 4.5, 5.8], "RPBE": [0.17, 0.96, 3.0, 4.8, 6.0], "bonds_at_the_saddle": "C–N 1.98 Å", "log10_prefactor": 13.2}, {"step": "CN* + CH* → CHNC*", "times": "4", "rev-vdW-DF2": [0.98, 1.64, -4.9, -1.8, 0.4], "r²SCAN+rVV10": [1.08, 1.71, -5.6, -2.4, -0.1], "optB88-vdW": [0.92, 1.62, -4.7, -1.6, 0.5], "RPBE": [0.73, 1.56, -4.0, -1.1, 1.0], "bonds_at_the_saddle": "N–C 1.79 Å", "log10_prefactor": 12.6}, {"step": "CHNC* + H* → CH2NC*", "times": "4", "rev-vdW-DF2": [0.32, 0.71, 5.3, 6.6, 7.5], "r²SCAN+rVV10": [0.38, 0.77, 4.7, 6.1, 7.1], "optB88-vdW": [0.3, 0.73, 5.0, 6.4, 7.3], "RPBE": [0.4, 0.75, 4.8, 6.2, 7.2], "bonds_at_the_saddle": "C–H 1.51 Å", "log10_prefactor": 12.8}, {"step": "CH2NC* + H* → CH3NC*", "times": "4", "rev-vdW-DF2": [0.07, 0.77, 4.5, 5.9, 7.0], "r²SCAN+rVV10": [0.15, 0.83, 3.8, 5.4, 6.5], "optB88-vdW": [0.03, 0.81, 4.0, 5.6, 6.6], "RPBE": [-0.06, 0.79, 4.3, 5.7, 6.8], "bonds_at_the_saddle": "C–H 1.49 Å", "log10_prefactor": 12.7}, {"step": "CH3NC* + H* → CH3NCH*", "times": "4", "rev-vdW-DF2": [0.39, 0.71, 5.3, 6.6, 7.5], "r²SCAN+rVV10": [0.42, 0.76, 4.8, 6.2, 7.2], "optB88-vdW": [0.38, 0.76, 4.8, 6.2, 7.2], "RPBE": [0.42, 0.76, 4.8, 6.2, 7.2], "bonds_at_the_saddle": "C–H 1.44 Å", "log10_prefactor": 12.8}, {"step": "CH3NCH* + H* → CH3NCH2*", "times": "4", "rev-vdW-DF2": [0.12, 0.63, 5.6, 6.8, 7.7], "r²SCAN+rVV10": [0.21, 0.72, 4.6, 6.0, 7.0], "optB88-vdW": [0.04, 0.59, 6.0, 7.2, 8.0], "RPBE": [-0.03, 0.46, 7.4, 8.3, 9.0], "bonds_at_the_saddle": "C–H 1.62 Å", "log10_prefactor": 12.3}, {"step": "CH3NCH2* + H* → N(CH3)2*", "rev-vdW-DF2": [0.3, 0.91, 2.8, 4.5, 5.8], "r²SCAN+rVV10": [0.33, 1.0, 1.9, 3.8, 5.1], "optB88-vdW": [0.26, 0.93, 2.5, 4.3, 5.6], "RPBE": [0.24, 0.88, 3.1, 4.8, 6.0], "bonds_at_the_saddle": "C–H 1.55 Å", "log10_prefactor": 12.5}, {"step": "N(CH3)2* + H* → HN(CH3)2*", "times": "2", "rev-vdW-DF2": [0.61, 1.37, -1.0, 1.6, 3.4], "r²SCAN+rVV10": [0.76, 1.59, -3.3, -0.3, 1.8], "optB88-vdW": [0.59, 1.38, -1.1, 1.5, 3.3], "RPBE": [0.26, 1.08, 2.1, 4.1, 5.6], "bonds_at_the_saddle": "N–H 1.43 Å", "log10_prefactor": 13.6}, {"step": "HN(CH3)2* → HN(CH3)2(g)", "times": "3", "rev-vdW-DF2": [1.31, 1.31, 3.2, 5.4, 6.9], "r²SCAN+rVV10": [1.45, 1.45, 1.7, 4.2, 5.9], "optB88-vdW": [1.36, 1.36, 2.7, 5.0, 6.6], "RPBE": [0.62, 0.62, 10.6, 11.5, 12.1], "log10_prefactor": 16.9}, {"step": "CH3NCH2* → CH3NCH2(g)", "times": "3", "rev-vdW-DF2": [2.32, 2.32, -6.8, -2.6, 0.3], "r²SCAN+rVV10": [2.57, 2.57, -9.5, -4.8, -1.5], "optB88-vdW": [2.28, 2.28, -6.5, -2.3, 0.6], "RPBE": [1.31, 1.31, 4.0, 6.3, 7.9], "log10_prefactor": 17.8}, {"step": "Mo* → Mo(s)", "reaction_energy_eV": {"rev-vdW-DF2": -0.21, "r²SCAN+rVV10": -0.24, "optB88-vdW": -0.19, "RPBE": -0.17}}]}, {"dose": "NH3", "sum": "2 NH3(g) → 6 H* + 2 N*", "steps": [{"step": "NH3(g) → NH3*", "times": "2", "rev-vdW-DF2": [-1.09, 0.0, 5.3, 5.2, 5.2], "r²SCAN+rVV10": [-1.2, 0.0, 5.3, 5.2, 5.2], "optB88-vdW": [-1.09, 0.0, 5.3, 5.2, 5.2], "RPBE": [-0.68, 0.0, 5.3, 5.2, 5.2]}, {"step": "NH3* → NH2* + H*", "times": "2", "rev-vdW-DF2": [-0.69, 0.8, 5.3, 6.5, 7.3], "r²SCAN+rVV10": [-0.8, 0.83, 4.9, 6.2, 7.1], "optB88-vdW": [-0.7, 0.84, 4.9, 6.2, 7.0], "RPBE": [-0.55, 0.96, 3.6, 5.0, 6.1], "bonds_at_the_saddle": "N–H 1.39 Å", "log10_prefactor": 13.5}, {"step": "NH2* → NH* + H*", "times": "2", "rev-vdW-DF2": [-0.28, 1.0, 4.3, 5.8, 6.8], "r²SCAN+rVV10": [-0.28, 1.1, 3.2, 4.9, 6.1], "optB88-vdW": [-0.22, 1.07, 3.4, 5.1, 6.3], "RPBE": [-0.03, 1.14, 2.8, 4.5, 5.8], "bonds_at_the_saddle": "N–H 1.50 Å", "log10_prefactor": 14.5}, {"step": "NH* → H* + N*", "times": "2", "rev-vdW-DF2": [-0.36, 0.77, 6.6, 7.8, 8.6], "r²SCAN+rVV10": [-0.41, 0.8, 6.4, 7.6, 8.5], "optB88-vdW": [-0.37, 0.84, 6.0, 7.3, 8.2], "RPBE": [-0.4, 0.75, 6.9, 8.0, 8.8], "bonds_at_the_saddle": "N–H 1.36 Å", "log10_prefactor": 14.6}]}]}, "competing_reactions": {"fastest_steps_of_each_reactant_and_ligand": {"Mo((CH3)3CN)2(N(CH3)2)2*": [{"step": "Mo((CH3)3CN)2(N(CH3)2)2* + H* → Mo((CH3)3CN)2(N(CH3)2)* + HN(CH3)2*", "values": "as above"}, {"step": "Mo((CH3)3CN)2(N(CH3)2)2* → Mo((CH3)3CN)2(CH3NCH2)(N(CH3)2)* + H*", "rev-vdW-DF2": [-0.84, 0.12, 12.4, 12.5, 12.5], "r²SCAN+rVV10": [-0.9, 0.13, 12.3, 12.4, 12.5], "optB88-vdW": [-0.79, 0.18, 11.8, 12.0, 12.1], "RPBE": [-0.71, 0.14, 12.2, 12.3, 12.4], "bonds_at_the_saddle": "C–H 1.47 Å", "log10_prefactor": 13.5}, {"step": "Mo((CH3)3CN)2(N(CH3)2)2* → Mo((CH3)3CN)(N(CH3)2)2* + (CH3)3CN*", "rev-vdW-DF2": [-1.7, 0.15, 10.8, 11.2, 11.5], "r²SCAN+rVV10": [-1.6, 0.2, 10.3, 10.8, 11.1], "optB88-vdW": [-1.74, 0.09, 11.5, 11.8, 11.9], "RPBE": [-2.6, 0.02, 12.3, 12.4, 12.5], "bonds_at_the_saddle": "Mo–N 2.60 Å", "log10_prefactor": 12.5}, {"step": "Mo((CH3)3CN)2(N(CH3)2)2* → Mo((CH3)3CN)2(N(CH3)2)2(g)", "rev-vdW-DF2": [4.77, 4.77, -26.9, -17.9, -11.7], "r²SCAN+rVV10": [5.59, 5.59, -35.5, -25.1, -17.8], "optB88-vdW": [4.68, 4.68, -25.9, -17.2, -11.1], "RPBE": [0.34, 0.34, 13.0, 13.1, 13.1], "log10_prefactor": 24.0}], "NH3*": [{"step": "NH3* + N* → NH2* + NH*", "rev-vdW-DF2": [-0.32, 0.49, 8.3, 8.9, 9.4], "r²SCAN+rVV10": [-0.39, 0.53, 7.9, 8.6, 9.1], "optB88-vdW": [-0.33, 0.5, 8.2, 8.8, 9.3], "RPBE": [-0.14, 0.64, 6.7, 7.6, 8.2], "bonds_at_the_saddle": "N–H 1.21 Å, N–H 1.47 Å", "log10_prefactor": 13.2}, {"step": "NH3* + NH* → 2 NH2*", "rev-vdW-DF2": [-0.41, 0.51, 8.0, 8.7, 9.2], "r²SCAN+rVV10": [-0.53, 0.51, 8.0, 8.7, 9.2], "optB88-vdW": [-0.48, 0.45, 8.6, 9.2, 9.6], "RPBE": [-0.51, 0.36, 9.6, 10.0, 10.3], "bonds_at_the_saddle": "N–H 1.33 Å, N–H 1.28 Å", "log10_prefactor": 13.2}, {"step": "N(CH3)2* + NH3* → HN(CH3)2* + NH2*", "rev-vdW-DF2": [-0.07, 0.7, 5.9, 7.0, 7.8], "r²SCAN+rVV10": [-0.04, 0.83, 4.5, 5.9, 6.8], "optB88-vdW": [-0.11, 0.66, 6.3, 7.4, 8.1], "RPBE": [-0.29, 0.51, 7.9, 8.7, 9.2], "bonds_at_the_saddle": "N–H 1.28 Å, N–H 1.35 Å", "log10_prefactor": 13.2}, {"step": "NH3* → NH2* + H*", "values": "as above"}, {"step": "NH3* → NH3(g)", "rev-vdW-DF2": [1.09, 1.09, 4.3, 6.1, 7.3], "r²SCAN+rVV10": [1.2, 1.2, 3.1, 5.1, 6.5], "optB88-vdW": [1.09, 1.09, 4.3, 6.1, 7.3], "RPBE": [0.68, 0.68, 8.6, 9.7, 10.4], "log10_prefactor": 15.7}], "(CH3)3CN*": [{"step": "(CH3)3CN* → CH3C(CH2)(CH3)N* + H*", "rev-vdW-DF2": [-0.18, 0.64, 7.3, 8.2, 8.8], "r²SCAN+rVV10": [-0.28, 0.65, 7.2, 8.1, 8.7], "optB88-vdW": [-0.11, 0.73, 6.3, 7.4, 8.1], "RPBE": [-0.01, 0.81, 5.5, 6.7, 7.6], "bonds_at_the_saddle": "C–H 1.54 Å", "log10_prefactor": 13.8}], "N(CH3)2*": [{"step": "N(CH3)2* → CH3NCH2* + H*", "rev-vdW-DF2": [-0.3, 0.61, 7.2, 8.2, 8.8], "r²SCAN+rVV10": [-0.33, 0.66, 6.7, 7.7, 8.5], "optB88-vdW": [-0.26, 0.68, 6.5, 7.6, 8.4], "RPBE": [-0.24, 0.64, 6.9, 7.9, 8.6], "bonds_at_the_saddle": "C–H 1.55 Å", "log10_prefactor": 13.6}, {"step": "N(CH3)2* + NH3* → HN(CH3)2* + NH2*", "values": "as above"}]}, "the_precursor_alone": {"about": "One dose and purge of the precursor on the clean face at 400 °C, in rev-vdW-DF2's simulation.", "gases_given_off_less_taken_up_per_nm2": {"H2(g)": 19, "N2(g)": 5.0, "CH3C(CH2)CH3(g)": 4.9, "Mo((CH3)3CN)2(N(CH3)2)2(g)": -2.6, "CH3NCH2(g)": 0.34, "HN(CH3)2(g)": 0.081}, "left_on_each_nm2": {"C2*": 5.6, "Mo*": 0.97, "N*": 0.21, "C*": 0.059}, "one_of_its_routes": "Mo((CH3)3CN)2(N(CH3)2)2(g) → Mo(s) + 2 CH3C(CH2)CH3(g) + 7 H2(g) + 2 N2(g) + 2 C2*", "steps": [{"step": "Mo((CH3)3CN)2(N(CH3)2)2(g) → Mo((CH3)3CN)2(N(CH3)2)2*", "values": "as above"}, {"step": "Mo((CH3)3CN)2(N(CH3)2)2* → Mo((CH3)3CN)2(CH3NCH2)(N(CH3)2)* + H*", "values": "as above"}, {"step": "Mo((CH3)3CN)2(CH3NCH2)(N(CH3)2)* → Mo((CH3)3CN)2(N(CH3)2)* + CH3NCH2*", "rev-vdW-DF2": [-1.24, 0.16, 10.7, 11.0, 11.2], "r²SCAN+rVV10": [-1.22, 0.13, 11.0, 11.2, 11.4], "optB88-vdW": [-1.33, 0.16, 10.7, 11.0, 11.2], "RPBE": [-2.09, 0.05, 11.9, 12.0, 12.1], "bonds_at_the_saddle": "Mo–N 2.81 Å", "log10_prefactor": 12.4}, {"step": "Mo((CH3)3CN)2(N(CH3)2)* → Mo((CH3)3CN)2* + N(CH3)2*", "values": "as above"}, {"step": "Mo((CH3)3CN)2* → Mo(CH3C(CH2)(CH3)N)((CH3)3CN)* + H*", "values": "as above"}, {"step": "Mo(CH3C(CH2)(CH3)N)((CH3)3CN)* → Mo((CH3)3CN)* + CH3C(CH2)(CH3)N*", "values": "as above"}, {"step": "Mo((CH3)3CN)* → Mo(CH3C(CH2)(CH3)N)* + H*", "values": "as above"}, {"step": "Mo(CH3C(CH2)(CH3)N)* → Mo* + CH3C(CH2)(CH3)N*", "values": "as above"}, {"step": "CH3C(CH2)(CH3)N* → CH3C(CH2)CH3* + N*", "times": "2", "values": "as above"}, {"step": "CH3C(CH2)CH3* → CH3C(CH2)CH3(g)", "times": "2", "rev-vdW-DF2": [1.38, 1.38, 2.6, 5.2, 7.0], "r²SCAN+rVV10": [1.63, 1.63, -0.1, 3.0, 5.1], "optB88-vdW": [1.32, 1.32, 3.3, 5.7, 7.4], "RPBE": [0.14, 0.14, 13.0, 13.1, 13.1], "log10_prefactor": 17.3}, {"step": "N(CH3)2* → CH3NCH2* + H*", "values": "as above"}, {"step": "CH3NCH2* → CH3NCH* + H*", "times": "2", "rev-vdW-DF2": [-0.12, 0.51, 9.1, 9.9, 10.4], "r²SCAN+rVV10": [-0.21, 0.52, 9.0, 9.8, 10.3], "optB88-vdW": [-0.04, 0.55, 8.7, 9.5, 10.1], "RPBE": [0.03, 0.49, 9.3, 10.1, 10.5], "bonds_at_the_saddle": "C–H 1.62 Å", "log10_prefactor": 14.3}, {"step": "CH3NCH* → CH3NC* + H*", "times": "2", "rev-vdW-DF2": [-0.39, 0.32, 10.4, 10.8, 11.1], "r²SCAN+rVV10": [-0.42, 0.34, 10.2, 10.7, 11.0], "optB88-vdW": [-0.38, 0.37, 9.9, 10.4, 10.8], "RPBE": [-0.42, 0.34, 10.2, 10.7, 11.0], "bonds_at_the_saddle": "C–H 1.44 Å", "log10_prefactor": 13.7}, {"step": "CH3NC* → CH2NC* + H*", "times": "2", "rev-vdW-DF2": [-0.07, 0.69, 6.4, 7.5, 8.2], "r²SCAN+rVV10": [-0.15, 0.68, 6.6, 7.6, 8.3], "optB88-vdW": [-0.03, 0.78, 5.5, 6.7, 7.6], "RPBE": [0.06, 0.85, 4.8, 6.1, 7.1], "bonds_at_the_saddle": "C–H 1.49 Å", "log10_prefactor": 13.6}, {"step": "CH2NC* → CHNC* + H*", "times": "2", "rev-vdW-DF2": [-0.32, 0.39, 10.1, 10.6, 10.9], "r²SCAN+rVV10": [-0.38, 0.38, 10.1, 10.6, 11.0], "optB88-vdW": [-0.3, 0.44, 9.6, 10.1, 10.6], "RPBE": [-0.4, 0.35, 10.5, 10.9, 11.2], "bonds_at_the_saddle": "C–H 1.51 Å", "log10_prefactor": 14.0}, {"step": "CHNC* → CN* + CH*", "times": "2", "rev-vdW-DF2": [-0.98, 0.66, 6.6, 7.7, 8.6], "r²SCAN+rVV10": [-1.08, 0.63, 6.9, 8.0, 8.8], "optB88-vdW": [-0.92, 0.7, 6.1, 7.3, 8.2], "RPBE": [-0.73, 0.83, 4.8, 6.2, 7.3], "bonds_at_the_saddle": "N–C 1.79 Å", "log10_prefactor": 13.5}, {"step": "CN* → C* + N*", "times": "2", "rev-vdW-DF2": [-0.18, 0.78, 5.0, 6.4, 7.4], "r²SCAN+rVV10": [-0.16, 0.86, 4.1, 5.7, 6.8], "optB88-vdW": [-0.2, 0.79, 5.0, 6.4, 7.4], "RPBE": [-0.17, 0.79, 4.9, 6.3, 7.3], "bonds_at_the_saddle": "C–N 1.98 Å", "log10_prefactor": 13.3}, {"step": "CH* → C* + H*", "times": "2", "rev-vdW-DF2": [0.03, 0.78, 6.3, 7.5, 8.4], "r²SCAN+rVV10": [-0.04, 0.78, 6.2, 7.5, 8.4], "optB88-vdW": [0.02, 0.84, 5.6, 7.0, 7.9], "RPBE": [0.0, 0.78, 6.3, 7.5, 8.4], "bonds_at_the_saddle": "C–H 1.49 Å", "log10_prefactor": 14.4}, {"step": "2 C* → C2*", "times": "2", "rev-vdW-DF2": [-0.78, 1.27, -0.8, 1.6, 3.3], "r²SCAN+rVV10": [-0.82, 1.28, -0.8, 1.6, 3.2], "optB88-vdW": [-0.76, 1.18, 0.2, 2.4, 4.0], "RPBE": [-0.76, 1.16, 0.5, 2.6, 4.2], "bonds_at_the_saddle": "C–C 3.21 Å", "log10_prefactor": 12.8}, {"step": "2 H* → H2*", "times": "7", "rev-vdW-DF2": [0.9, 1.0, 2.9, 4.7, 6.0], "r²SCAN+rVV10": [1.05, 1.12, 1.6, 3.7, 5.1], "optB88-vdW": [0.91, 1.03, 2.6, 4.5, 5.8], "RPBE": [0.9, 1.0, 2.9, 4.7, 6.0], "bonds_at_the_saddle": "H–H 1.21 Å", "log10_prefactor": 13.5}, {"step": "H2* → H2(g)", "times": "7", "rev-vdW-DF2": [0.22, 0.22, 12.4, 12.7, 12.9], "r²SCAN+rVV10": [0.3, 0.3, 11.6, 12.0, 12.3], "optB88-vdW": [0.19, 0.19, 12.8, 13.0, 13.1], "RPBE": [0.03, 0.03, 13.0, 13.1, 13.1], "log10_prefactor": 14.7}, {"step": "2 N* → N2*", "times": "2", "rev-vdW-DF2": [1.75, 1.91, -6.9, -3.4, -0.9], "r²SCAN+rVV10": [1.78, 1.98, -7.8, -4.1, -1.5], "optB88-vdW": [1.78, 1.94, -7.2, -3.7, -1.1], "RPBE": [1.71, 1.89, -6.8, -3.3, -0.8], "bonds_at_the_saddle": "N–N 1.68 Å", "log10_prefactor": 13.3}, {"step": "N2* → N2(g)", "times": "2", "rev-vdW-DF2": [1.41, 1.41, 1.6, 4.1, 5.9], "r²SCAN+rVV10": [1.54, 1.54, 0.1, 2.9, 4.9], "optB88-vdW": [1.26, 1.26, 3.2, 5.4, 7.0], "RPBE": [0.43, 0.43, 12.0, 12.7, 13.1], "log10_prefactor": 16.5}, {"step": "Mo* → Mo(s)", "values": "as above"}]}, "by_thermodynamics": {"about": "Each reactant's most favourable overall reaction by itself or with the film, whatever its rate, among the calculated solids and this network's gases, by rev-vdW-DF2's free energy at 300 °C.", "Mo((CH3)3CN)2(N(CH3)2)2": {"reaction": "31 Mo(s) + Mo((CH3)3CN)2(N(CH3)2)2(g) → 12 Mo2C(s) + 4 Mo2N(s) + 15 H2(g)", "electronic energy, and free energy at 200, 300 and 400 °C with each gas at 1 bar, in eV": {"rev-vdW-DF2": [-6.05, -17.39, -19.0, -20.66], "r²SCAN+rVV10": [-3.87, -15.22, -16.82, -18.49], "optB88-vdW": [-5.37, -16.71, -18.32, -19.98], "RPBE": [-0.88, -12.23, -13.83, -15.5]}, "agreement": "The functionals agree on the sign at 300 °C, where they differ by up to 5.17 eV, or 30% of its mean size."}, "NH3": {"reaction": "2 Mo(s) + NH3(g) → Mo2N(s) + 3/2 H2(g)", "electronic energy, and free energy at 200, 300 and 400 °C with each gas at 1 bar, in eV": {"rev-vdW-DF2": [-0.29, -0.78, -0.82, -0.86], "r²SCAN+rVV10": [-0.12, -0.61, -0.64, -0.69], "optB88-vdW": [-0.35, -0.84, -0.88, -0.92], "RPBE": [0.37, -0.12, -0.16, -0.2]}, "agreement": "The functionals agree on the sign at 300 °C, where they differ by up to 0.72 eV, or 115% of its mean size."}}, "decomposition_in_the_gas": {"method": "Single points in Gaussian bases in our DFT code, on PBE0-D3(BJ) structures, for the single steps that a search with the learned potential OrbMol-v2 found likeliest. Saddles have transition-state theory's rates, and bonds that break without one a ceiling, from rejoining at every collision. The rates are for 10 Pa of the vapour in 100 Pa of N2, and are forward ones alone, so less is lost where the products rejoin. Surfaces, chains and routes of several steps aren't counted, and can be far faster. Against 5 measured rates of silanes' and aluminium alkyls' eliminations at high pressure, the rates were off by a mean factor of 18.1 in ωB97M-V, 19.8 in PBE0-D3(BJ) and 86.0 in r²SCAN-D4. As free-energy barriers, in ωB97M-V, 8 differences between them of over 0.2 eV (0.68 on average) were 29% off, and 100% had the right sign. So ωB97M-V missed our pass mark (tenfold, with differences under 50% off and 85% right in sign). No transition metal's rate was checked, nor the slowing at low pressure. These rates aren't in the simulation.", "Mo((CH3)3CN)2(N(CH3)2)2": {"fastest_at_400_°C": "Mo((CH3)3CN)2(N(CH3)2)2 → Mo(CH3C(CH3)N)((CH3)3CN)(N(CH3)2)2 + CH3", "log10 of a ceiling on the calculated channels' forward rate per second at 200, 300 and 400 °C": {"ωB97M-V": [-6.4, -2.9, 0.1], "PBE0-D3(BJ)": [-5.2, -2.0, 0.5], "r²SCAN-D4": [-5.2, -1.6, 1.5], "ωB97M(2)": [-6.3, -3.0, -0.6]}}, "NH3": {"fastest_at_400_°C": "NH3 → NH2 + H", "log10 of a ceiling on the calculated channels' forward rate per second at 200, 300 and 400 °C": {"ωB97M-V": [-38.2, -29.6, -23.6], "PBE0-D3(BJ)": [-36.8, -28.6, -22.7], "r²SCAN-D4": [-36.3, -28.1, -22.3], "ωB97M(2)": [-38.4, -29.8, -23.8], "CCSD(T)": [-37.9, -29.4, -23.5]}}}}, "simulated_growth": {"about": "Simulated every 25 °C. Growth is the metal's atoms a nm² in the last cycle, and counts from 0.15. It's unlimited, as in chemical vapour deposition, if it's over 30 or if a dose of the precursor by itself still deposits over a quarter as much after 200 to 1,900 s of it, on the shared steps, which lack any traps or routes that this cycle's add. That deposit may then still be changing, by tenfold or more. What one reactant deposits otherwise is named at about that share, and etching is a net loss of the metal. Such rates assume an endless supply of gas. Self-limited growth needn't be saturated, since the cycle may clear the residues that stop a reactant by itself. A window is where growth is self-limited, the metal's share of the deposit is within 9 at.% of the film's, the precursor doesn't go on depositing with its residues, and no foreign solid is named. One is named only if it's favoured at the end of every dose (in unlimited growth, of the precursor's), among the elements and the incomplete set of compounds, nearly all binary, that were calculated. The face also has to hold over one atom a nm² of each of its foreign elements, even if only in whole ligands, so a solid may be favoured within a window too. Of several, the one that gains most for each of its atoms is named, though another may be more stable. All four functionals put every checked deposition from a halide, a carbonyl or RuO4 too far uphill, by about half of its enthalpy's mean size, so a lack of growth, or etching, may be false even where they agree.", "doubt": "The precursor's carbon has no sink in the model's main runs, so any that stays shuts the face, and limits the growth by assumption. A lack of deposition by the precursor alone, or a window's upper end, is therefore no sign that it's stable. In the other limit, if its carbon can also become graphite with no barrier, which may be too easy, the precursor alone first goes on depositing at 225 °C in rev-vdW-DF2. Only bare C atoms and chains become graphite, so any other fragments can jam the face, and delay that by over 100 K. Near or below the simulated amounts of N*, DFT's layers rebuild the face or react, so their saturation is unsure, and a real face may go on reacting.", "rev-vdW-DF2": {"outcomes": {"50 to 75 °C": "no growth of Mo, with solid C favoured", "100 °C": "no growth of Mo, with solid MoN favoured", "125 °C": "no growth of Mo, with solid MoC favoured", "150 to 250 °C": "no growth of Mo, with solid C favoured", "275 to 500 °C": "no growth of Mo, with solid MoC favoured", "525 to 650 °C": "no growth of Mo, with solid Mo2C favoured"}, "°C": [100, 150, 200, 250, 300, 350, 400], "Mo in a cycle": [0, 0, 0, 0, 0, 0, 0], "Mo from the precursor alone, with no sink for its carbon": [0, 0.0072, 0, 0.026, 0, 0, 0], "Mo from the precursor alone, if its residues can form solids, and its carbon graphite, with no barrier": [0.0074, 0.011, 0.027, 0.59, 4.0, 18, 35], "C left in broken ligands by its first dose": [7.8, 7.4, 5.5, 5.7, 6.4, 9.6, 11], "at_400_°C_where_the_cycles_give_no_growth": {"left_on_each_nm2": {"N*": 6.9, "C2*": 5.8, "Mo*": 0.97}, "most_limiting_step": "CH3NCH2* → CH3NCH2(g), in the dose and purge of Mo((CH3)3CN)2(N(CH3)2)2. Its barrier on the bare face is 2.32 eV. Made ten times faster both ways, it raises the growth a few cycles later from 0.0019 to 0.0063, the most of 38 tried that pile up no residue. Over the last 20 of 200 more cycles the mean growth is 0.0068 with that haste, and 0.0019 without."}}, "r²SCAN+rVV10": {"outcomes": {"50 to 100 °C": "no growth of Mo, with solid C favoured", "125 °C": "no growth of Mo, with solid MoN favoured", "150 °C": "no growth of Mo, with solid MoC favoured", "175 to 250 °C": "no growth of Mo, with solid C favoured", "275 to 575 °C": "no growth of Mo, with solid MoC favoured", "600 to 650 °C": "no growth of Mo, with solid Mo2C favoured"}, "°C": [100, 150, 200, 250, 300, 350, 400], "Mo in a cycle": [0, 0, 0, 0.0091, 0, 0, 0], "Mo from the precursor alone, with no sink for its carbon": [0, 0.024, 0, 0.0097, 0.0096, 0, 0], "Mo from the precursor alone, if its residues can form solids, and its carbon graphite, with no barrier": [0, 0.021, 0.0061, 0.26, 2.3, 14, 58], "C left in broken ligands by its first dose": [7.9, 7.5, 4.6, 6.4, 6.5, 8.3, 11], "at_400_°C_where_the_cycles_give_no_growth": {"left_on_each_nm2": {"N*": 8.2, "C2*": 5.8, "Mo*": 0.56}, "most_limiting_step": "HCN* → HCN(g), in the dose and purge of NH3. Its barrier on the bare face is 3.10 eV. Made ten times faster both ways, it raises the growth a few cycles later from 0.00035 to 0.0012, the most of 32 tried that pile up no residue. Over the last 20 of 200 more cycles the mean growth is 0.0013 with that haste, and 0.00035 without."}}, "optB88-vdW": {"outcomes": {"50 to 75 °C": "no growth of Mo, with solid C favoured", "100 to 125 °C": "no growth of Mo, with solid MoN favoured", "150 to 250 °C": "no growth of Mo, with solid C favoured", "275 to 450 °C": "no growth of Mo, with solid MoC favoured", "475 to 650 °C": "no growth of Mo, with solid Mo2C favoured"}, "°C": [100, 150, 200, 250, 300, 350, 400], "Mo in a cycle": [0, 0, 0, 0.0063, 0, 0, 0.0094], "Mo from the precursor alone, with no sink for its carbon": [0, 0.025, 0, 0.029, 0.012, 0, 0], "Mo from the precursor alone, if its residues can form solids, and its carbon graphite, with no barrier": [0, 0.023, 0.012, 0.24, 1.6, 9.3, 45], "C left in broken ligands by its first dose": [7.7, 7.3, 4.6, 5.6, 6.2, 8.5, 11], "at_400_°C_where_the_cycles_give_no_growth": {"left_on_each_nm2": {"N*": 7.5, "C2*": 5.8, "Mo*": 1.2}, "most_limiting_step": "CH3NCH2* → CH3NCH2(g), in the dose and purge of Mo((CH3)3CN)2(N(CH3)2)2. Its barrier on the bare face is 2.28 eV. Made ten times faster both ways, it raises the growth a few cycles later from 0.0094 to 0.031, the most of 38 tried that pile up no residue. Over the last 20 of 200 more cycles the mean growth is 0.031 with that haste, and 0.0094 without."}}, "RPBE": {"outcomes": {"50 to 100 °C": "no growth of Mo, with solid Mo2C favoured", "125 to 150 °C": "no growth of Mo", "175 °C": "no growth of Mo, with solid Mo2C favoured", "200 to 650 °C": "no growth of Mo"}, "°C": [100, 150, 200, 250, 300, 350, 400], "Mo in a cycle": [0, 0, 0, 0, 0, 0, 0], "Mo from the precursor alone, with no sink for its carbon": [0, 0, 0, 0, 0, 0, 0], "Mo from the precursor alone, if its residues can form solids, and its carbon graphite, with no barrier": [0, 0, 0, 0, 0, 0, 0], "C left in broken ligands by its first dose": [0.16, 0.043, 0.011, 0, 0, 0, 0], "at_400_°C_where_the_cycles_give_no_growth": {"left_on_each_nm2": {"N*": 4.0, "Mo*": 1.9}, "most_limiting_step": "Mo((CH3)3CN)2(N(CH3)2)2* → Mo((CH3)3CN)2(N(CH3)2)* + N(CH3)2*, in the dose and purge of Mo((CH3)3CN)2(N(CH3)2)2. Its barrier on the bare face is 0.02 eV. Made ten times faster both ways, it raises the growth a few cycles later from 0.0002 to 0.00038, the most of 47 tried that pile up no residue. Over the last 20 of 200 more cycles the mean growth is 0.00032 with that haste, and 0.00018 without."}}, "rev-vdW-DF2, if every adsorbate crowds every other": {"50 to 100 °C": "no growth of Mo, with solid C favoured", "125 to 175 °C": "no growth of Mo, with solid MoN favoured", "200 °C": "no growth of Mo, with solid MoC favoured", "225 °C": "no growth of Mo, with solid Mo2C favoured; the precursor by itself deposits more if its residues can form MoN", "250 °C": "self-limited growth, with solid MoC favoured; the precursor by itself deposits more if its residues can form MoN", "275 °C": "self-limited growth, with solid MoC favoured; the precursor by itself deposits more if its residues can form Mo2C", "300 to 400 °C": "no growth of Mo, with solid MoC favoured", "425 to 600 °C": "no growth of Mo, with solid MoC favoured; the precursor by itself deposits more if its residues can form MoC", "625 to 650 °C": "no growth of Mo, with solid Mo2C favoured; the precursor by itself deposits more if its residues can form MoC"}}, "one_simulated_cycle": {"about": "Cycle 13 of rev-vdW-DF2's simulation at 400 °C, on each nm². Only the largest amounts are given.", "doses": [{"dose": "Mo((CH3)3CN)2(N(CH3)2)2", "gases_given_off_less_taken_up": {"N2(g)": 0.13, "H2(g)": 0.0053}, "left_after_its_purge": {"N*": 6.7, "C2*": 5.8, "Mo*": 0.97}}, {"dose": "NH3", "gases_given_off_less_taken_up": {"H2(g)": 13000, "NH3(g)": -8600, "N2(g)": 4300}, "left_after_its_purge": {"N*": 6.9, "C2*": 5.8, "Mo*": 0.97}}]}, "simulated_window_up_to_400_°C": {"rev-vdW-DF2": "none", "r²SCAN+rVV10": "none", "optB88-vdW": "none", "RPBE": "none", "agreement": "No functional has one.", "rev-vdW-DF2, if every adsorbate crowds every other": "none"}}